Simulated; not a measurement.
{"formula": "VO2", "space_group": "Cc", "property": "refractive index and optical absorption", "method": {"name": "r²SCAN+U by independent particles, moved to HSE06's gap, without excitons, local fields, phonons or spin–orbit coupling", "program": "dft", "known_error": "We have no test on magnets, and in our tests on 54 other crystals with direct gaps over 1.2 eV, it missed the refractive index measured below the gap by 3% on average."}, "notes": ["HSE06 can hold up moments and open a false gap in a compound that is really a metal, as many with one d electron or a mixed valence are.", "The onsets share the error of HSE06's gap. In our tests on seven magnetic oxides of Ti or V, HSE06's gap was 0.9 to 2.2 eV wider than the measured one.", "Coordinates of k are in the reciprocal axes of the conventional cell.", "The remaining notes are on the crystal's structure and ground state.", "r²SCAN+U can choose the wrong magnetic order, or give one to a crystal that really has none.", "A U can give moments to a compound with one d electron that really has none, as it does the metal SrVO₃, and VO₂, whose ions really pair."], "caution": "Some of these results are doubtful; see the notes after them.", "structure": {"cell": {"a": 5.531, "b": 8.154, "c": 9.052, "beta": 91.67}, "sites": [["V", "4a", 0, 0.0716, 0], ["V", "4a", 0.0132, 0.4318, 0.9934], ["V", "4a", 0.24, 0.2387, 0.2544], ["O", "4a", 0.0513, 0.2528, 0.8625], ["O", "4a", 0.1734, 0.0766, 0.37], ["O", "4a", 0.1848, 0.4174, 0.3799], ["O", "4a", 0.3185, 0.0775, 0.0889], ["O", "4a", 0.3222, 0.4198, 0.0937], ["O", "4a", 0.4518, 0.2496, 0.6291]], "relaxed_in": "r²SCAN+U (U = 1 eV on V)", "starting_structure": "a calculated one from the Alexandria database"}, "values": {"refractive_index_at_long_wavelengths": 2.51, "electronic_permittivity": 6.31, "refractive_index_at_589_nm": 3.06, "refractive_index_at_589_nm_by_polarisation": {"at 24° from a": 2.64, "at 22° from c": 2.91, "along b": 3.56}, "birefringence_at_long_wavelengths": 0.35, "birefringence_at_589_nm": 0.922, "abbe_number": null, "onset_of_direct_absorption_at_1_per_μm_eV": 2.12, "onset_above_band_gap_eV": 0.01, "onset_of_direct_absorption_at_10_per_μm_eV": 2.38, "direct_absorption_at_589_nm_per_μm": 0, "efficiency_of_an_ideal_solar_cell_0.5_μm_thick_by_direct_absorption_percent": 20.0}, "measured": ["Measured on VO2 (P21/c): electronic permittivity 9.7.", "Measured on VO2 (P21/c): electronic permittivity 12 (295 K, infrared micro-transmission).", "Measured on VO2 (P21/c): refractive index 2.76 (at 3400 nm).", "Measured on VO2 (P21/c): refractive index 2.51 (at 630 nm).", "Measured on VO2 (P21/c): refractive index 2.59."], "ground_state": {"method": "r²SCAN+U", "program": "dft", "energy_above_hull_meV_per_atom": 80, "magnetic_order": "ferromagnetic"}, "notes_on_the_results": {"notes": ["Every transition is moved up by 1.43 eV, which makes the least direct gap 2.11 eV, as in HSE06. That is also its band gap.", "The transition across r²SCAN+U's least direct gap, at the zone-boundary point k = (0.5, 0.5, −0.5), is weak: its Kane energy 2|p|²/m is 0.08 eV, as a mean over polarisations. No transition at that point up to 3.0 eV higher has a mean Kane energy of 1 eV.", "Some polarisation reaches 1 per μm at 2.11 eV, and at 2.26 eV all of them do, a spread of 0.14 eV. The first polarisation lies along b and the last at 35° from a, 90° apart.", "Up to 9 eV, the mean ε₂, smoothed by 0.1 eV, has peaks of 5.8 at 2.9 eV and 6.8 at 5.8 eV.", "The mean index rises by 0.3689 from 656 to 486 nm, for an Abbe number of 5.6, which doesn't count, since the crystal absorbs at or near those wavelengths.", "Sunlight (AM1.5G) offers 12.2 mA/cm² above the band gap of 2.11 eV, of which a film 500 nm thick on a mirror, with no reflection at its front, absorbs 12.0. With only the radiative loss of a perfect absorber with that gap, a film's efficiency would be 20.0%. That is as uncertain as the absorption near the edge.", "The shift exceeds the gap that it corrects, so the strength of the absorption near the edge is uncertain. Where that absorption is strong, the index is uncertain too, even at long wavelengths. In a magnet one shift for all transitions is crude, and those within an ion's own shell, which colour many such crystals, are missing.", "The remaining notes are on the crystal's structure and ground state.", "The crystal lies 80 meV per atom above another structure of this formula, one from our own calculations in space group P2_1/c.", "Another structure of this formula, a measured one (COD 3000344) in space group P2_1/c, lies 71 meV per atom below the crystal."]}, "run_times": {"this_property": ["HSE06 single point with band energies (18 atoms, 45 k-points, bands at 9 k-points, spin-polarised): 77 s on 16 vCPUs (AMD EPYC).", "r²SCAN+U single point with independent-particle optics (18 atoms, 192 k-points, 96-point k-mesh for the optics, 156 bands, k·p interpolation between the k-points, spin-polarised): 70 s on 16 vCPUs (AMD EPYC).", "r²SCAN+U single point with independent-particle optics (18 atoms, 192 k-points, 1 k-point for the optics, 53 empty bands, spin-polarised): 92 s on 16 vCPUs (AMD EPYC).", "Together these used 64 vCPU-minutes."]}}